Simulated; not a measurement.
{"material": "amorphous SiO₂/largely crystalline HfO₂ with an oxide layer of 75% Ce and 25% Ga", "family": "dipole layers between amorphous silica and largely crystalline hafnia", "design": {"dopant": "Ce", "codopant": "Ga", "share": 25}, "added_cations_1e14_per_cm2": {"Ce": 5.44, "Ga": 1.81}, "method": "Learned potentials made this structure. NEP89 quenched the two films, and PET-MAD relaxed them, and then, with every mass set to 25 u, melted the middle of the stack at 5000 K, held it at 3200 K for 4.5 ps, cooled it to 1400 K in 9 ps and then to 100 K, and relaxed it. r²SCAN at 500 eV (PAW, Γ point, dipole correction) then relaxed it for up to 12 steps, towards 0.12 eV/Å. Atoms tagged 0 stayed where the potentials put them, and those tagged 2 moved as one body. The undoped stacks' and crystalline oxides' values were calculated beforehand in the DFT code, with the same PAW files. A threshold shift is the vacuum step of a blank, which is the same stack with a layer of HfO₂, less this stack's.", "check_against_measurements": "This method missed its check: for six elements, differences between mean shifts were 0.32 V off, where 0.25 was allowed and predicting no change gives 0.44. That supports a large change's direction, and not its size. The other quantities are unchecked. No measured shift was compared for Ce. No measured shift was compared for Ga.", "limits": "There is no silicon channel, gate metal or fixed charge, and the layer was put at the interface by hand. The potentials have no explicit long-range electrostatics. PET-MAD's energies favour large dipoles more than r²SCAN's do, so it probably exaggerates differences between layers. The slab's free faces can set its gap. The melt's height is fixed by an assumed volume for each oxide, which the added thickness mostly repeats.", "note": "This is one small glass. Its step scatters from glass to glass by 0.6 to 1.2 V, depending on the layer, so only the mean of many is a prediction. A state's shares are as the DFT code divides it among the atoms, and another division would give other shares.", "zero_of_the_shifts": "The blank only adds HfO₂ to HfO₂, which should shift nothing, yet its vacuum step lies 0.26 ± 0.05 V from that of the stack with no layer, for an unknown cause. So the zero of these shifts is unsure by about that much, and those from the blank were mostly more negative than the measured ones.", "threshold_shift_of_all_cells_V": {"mean": -0.463, "standard_error": 0.065, "cells": 123, "mean_from_the_stack_with_no_layer": -0.201}, "left_out_of_the_mean_because": "the gap was under 0.2 eV", "r2SCAN": {"vacuum_step_hafnia_less_silica_eV": 1.002, "slab_gap_eV": 0.037, "highest_filled_state_shares": {"O": 0.95, "Si": 0.0, "Hf": 0.05, "Ce": 0.0, "Ga": 0.0}, "lowest_empty_state_shares": {"O": 0.03, "Si": 0.0, "Hf": 0.0, "Ce": 0.96, "Ga": 0.0}, "threshold_shift_V": -1.886, "largest_force_left_eV_per_angstrom": 0.066, "dopants": {"Ce": {"effective_coordination_number": 4.72, "oxygen_bond_angstrom": 2.223, "share_of_its_oxygens_on_Si": 0.17, "share_of_its_oxygens_on_Hf": 0.72}, "Ga": {"effective_coordination_number": 3.96, "oxygen_bond_angstrom": 1.85, "share_of_its_oxygens_on_Si": 0.38, "share_of_its_oxygens_on_Hf": 0.38}}, "Si_O_Si_bridges": 45, "oxygens_on_one_Si": 6, "O_O_bonds": 0}, "structure_from_the_learned_potentials": {"cell_angstrom": [10.5, 10.5, 29.0], "elements": "O Si O O O O Si O O O Si O O Si O O Si Si Si O O Si O O O Si Si O Si O O O Si O O Si Si O O Si O Si O Si O O O O Si Si O O Si O O Si O O Si O O O O O O O Si O O O Si O O O Hf O O O O O Hf O O Hf O O Hf O O O Hf O O O Hf O O O Hf O Hf O O O O O O O O O O O Hf O O Hf Hf Hf O O Hf O O Hf Hf Hf Hf Hf Hf Hf O O O Hf Hf Hf O O O O O O Hf O O Ce Ce O O Ce O O O O Ce Ga O Ga Ce O O O O O O O Ce", "tags": "01001000101100110111010010110011010010011000100000010010000101110110111111221222111211221221211221211122211212222211212222212122211111112111121211111111111111111111111", "positions_angstrom": [[7.891, 5.193, 6.28], [9.309, 2.221, 10.586], [6.822, 0.282, 8.01], [1.609, 0.13, 7.96], [9.58, 1.654, 12.076], [0.536, 1.276, 5.839], [8.693, 3.921, 6.944], [8.406, 7.182, 7.981], [2.172, 1.03, 10.074], [0.491, 7.145, 7.874], [8.678, 4.843, 10.002], [7.943, 1.962, 9.755], [2.058, 3.404, 5.33], [9.74, 7.282, 8.92], [9.514, 6.221, 10.098], [6.892, 8.771, 9.968], [4.563, 2.6, 8.219], [2.489, 7.265, 11.61], [5.106, 7.607, 13.082], [7.184, 4.951, 10.601], [5.439, 8.671, 7.713], [10.371, 8.796, 11.231], [3.94, 5.146, 5.192], [1.858, 6.798, 5.601], [2.758, 4.853, 9.63], [4.308, 0.776, 5.89], [5.669, 5.368, 10.947], [0.58, 10.06, 11.867], [6.03, 9.64, 8.864], [7.02, 7.79, 5.807], [6.222, 8.711, 12.664], [3.848, 0.99, 12.005], [7.302, 1.797, 8.276], [10.013, 8.709, 9.658], [4.41, 7.724, 5.446], [0.564, 7.515, 6.277], [7.259, 9.186, 11.518], [9.622, 7.086, 5.65], [4.414, 2.258, 5.141], [2.952, 4.4, 11.198], [1.901, 0.083, 17.05], [1.221, 1.483, 8.763], [6.127, 2.892, 8.316], [3.434, 6.524, 5.927], [0.318, 10.214, 14.843], [3.928, 3.719, 7.264], [5.436, 10.142, 5.533], [4.317, 1.161, 7.482], [8.194, 6.815, 6.401], [3.628, 3.622, 5.675], [8.135, 2.38, 6.992], [2.416, 2.423, 17.838], [0.884, 2.815, 6.259], [3.536, 6.479, 7.537], [10.322, 1.661, 9.466], [1.424, 10.497, 6.339], [8.848, 4.271, 8.505], [2.868, 0.084, 5.602], [5.616, 8.594, 6.096], [9.476, 3.803, 10.918], [0.703, 9.109, 6.02], [5.151, 7.304, 14.675], [2.123, 3.191, 11.802], [4.783, 10.31, 9.742], [10.112, 3.799, 6.171], [4.129, 2.399, 9.733], [3.533, 6.212, 9.114], [1.507, 2.741, 7.776], [5.08, 6.01, 9.586], [8.838, 8.577, 11.954], [3.795, 0.94, 10.397], [2.919, 7.422, 10.029], [1.533, 5.094, 17.637], [3.254, 0.767, 20.142], [10.139, 0.646, 22.329], [8.391, 10.03, 22.042], [8.431, 6.76, 14.429], [6.639, 9.708, 23.854], [8.39, 7.306, 21.85], [8.386, 2.056, 21.843], [8.134, 6.811, 16.514], [7.288, 0.253, 17.026], [1.825, 7.536, 16.901], [4.888, 8.56, 23.431], [9.817, 0.847, 17.738], [7.542, 4.863, 16.296], [1.388, 8.562, 23.435], [1.387, 4.783, 22.045], [0.736, 7.593, 14.605], [4.888, 10.031, 22.04], [8.388, 3.307, 23.429], [9.983, 0.819, 20.239], [8.389, 4.781, 22.043], [10.078, 6.234, 20.265], [8.419, 7.266, 19.709], [3.139, 2.015, 23.798], [3.143, 7.266, 23.807], [4.503, 8.617, 18.443], [6.638, 5.895, 22.334], [4.553, 3.576, 19.431], [6.476, 2.291, 16.758], [8.867, 8.759, 16.039], [4.886, 4.783, 22.043], [6.635, 7.267, 23.802], [6.637, 2.015, 23.796], [3.712, 9.77, 15.531], [6.647, 7.484, 17.583], [4.884, 7.307, 21.847], [8.292, 9.141, 19.285], [4.886, 2.056, 21.843], [10.135, 2.014, 23.802], [1.388, 10.032, 22.042], [3.138, 0.646, 22.328], [1.385, 7.309, 21.852], [2.587, 5.722, 12.061], [1.259, 5.818, 15.762], [8.39, 8.559, 23.433], [5.032, 6.818, 19.025], [3.137, 9.708, 23.855], [1.385, 2.059, 21.845], [4.887, 3.307, 23.428], [10.14, 9.706, 23.858], [10.136, 7.264, 23.811], [4.986, 1.696, 19.712], [10.138, 5.897, 22.336], [3.377, 1.414, 16.352], [1.386, 3.31, 23.431], [6.64, 0.644, 22.327], [3.137, 5.898, 22.335], [9.464, 8.474, 14.166], [10.249, 4.698, 14.985], [9.425, 6.735, 17.929], [6.532, 0.546, 20.258], [8.278, 0.619, 19.192], [9.065, 0.408, 15.984], [3.368, 4.221, 18.036], [6.637, 4.456, 23.856], [1.085, 8.97, 19.236], [0.903, 7.622, 11.693], [7.075, 2.345, 18.593], [6.689, 6.287, 20.059], [10.137, 4.455, 23.859], [1.837, 9.105, 15.73], [3.136, 4.456, 23.858], [7.242, 0.26, 11.515], [1.298, 0.647, 19.11], [1.539, 1.303, 12.729], [4.619, 5.781, 17.306], [8.22, 2.247, 15.582], [5.503, 9.34, 16.786], [4.528, 3.247, 16.566], [2.945, 5.25, 15.055], [8.342, 10.294, 14.078], [7.068, 2.676, 13.078], [4.901, 2.641, 13.569], [4.707, 5.601, 15.437], [4.89, 0.914, 17.707], [7.975, 1.12, 12.925], [8.273, 4.31, 14.434], [5.397, 1.331, 15.129], [3.291, 6.0, 19.668], [5.716, 4.446, 14.394], [2.702, 1.876, 14.443], [5.655, 6.364, 12.191], [4.614, 4.193, 11.452], [3.58, 8.038, 12.564], [1.266, 6.984, 19.109]]}, "structure_after_r2SCAN": {"cell_angstrom": [10.5, 10.5, 29.0], "elements": "O Si O O O O Si O O O Si O O Si O O Si Si Si O O Si O O O Si Si O Si O O O Si O O Si Si O O Si O Si O Si O O O O Si Si O O Si O O Si O O Si O O O O O O O Si O O O Si O O O Hf O O O O O Hf O O Hf O O Hf O O O Hf O O O Hf O O O Hf O Hf O O O O O O O O O O O Hf O O Hf Hf Hf O O Hf O O Hf Hf Hf Hf Hf Hf Hf O O O Hf Hf Hf O O O O O O Hf O O Ce Ce O O Ce O O O O Ce Ga O Ga Ce O O O O O O O Ce", "tags": "01001000101100110111010010110011010010011000100000010010000101110110111111221222111211221221211221211122211212222211212222212122211111112111121211111111111111111111111", "positions_angstrom": [[7.891, 5.193, 6.28], [9.313, 2.217, 10.576], [6.822, 0.282, 8.01], [1.609, 0.13, 7.96], [9.562, 1.645, 12.063], [0.536, 1.276, 5.839], [8.693, 3.921, 6.944], [8.406, 7.182, 7.981], [2.171, 1.043, 10.06], [0.491, 7.145, 7.874], [8.689, 4.841, 10.003], [7.945, 1.98, 9.748], [2.058, 3.404, 5.33], [9.74, 7.282, 8.92], [9.528, 6.217, 10.095], [6.898, 8.778, 9.958], [4.563, 2.6, 8.219], [2.492, 7.279, 11.595], [5.1, 7.632, 13.067], [7.2, 4.955, 10.609], [5.439, 8.671, 7.713], [10.37, 8.806, 11.207], [3.94, 5.146, 5.192], [1.858, 6.798, 5.601], [2.76, 4.863, 9.616], [4.308, 0.776, 5.89], [5.679, 5.382, 10.932], [0.586, 10.071, 11.823], [6.03, 9.64, 8.864], [7.02, 7.79, 5.807], [6.213, 8.742, 12.648], [3.813, 0.984, 12.005], [7.302, 1.797, 8.276], [9.994, 8.718, 9.638], [4.41, 7.724, 5.446], [0.564, 7.515, 6.277], [7.251, 9.218, 11.507], [9.622, 7.086, 5.65], [4.414, 2.258, 5.141], [2.946, 4.414, 11.185], [1.825, 0.28, 16.986], [1.221, 1.483, 8.763], [6.127, 2.892, 8.316], [3.434, 6.524, 5.927], [0.274, 10.401, 14.767], [3.928, 3.719, 7.264], [5.436, 10.142, 5.533], [4.317, 1.161, 7.482], [8.194, 6.815, 6.401], [3.628, 3.622, 5.675], [8.135, 2.38, 6.992], [2.353, 2.605, 17.771], [0.884, 2.815, 6.259], [3.536, 6.479, 7.537], [10.315, 1.645, 9.452], [1.424, 10.497, 6.339], [8.848, 4.271, 8.505], [2.868, 0.084, 5.602], [5.616, 8.594, 6.096], [9.506, 3.798, 10.898], [0.703, 9.109, 6.02], [5.13, 7.331, 14.653], [2.113, 3.203, 11.768], [4.775, 10.308, 9.736], [10.112, 3.799, 6.171], [4.138, 2.396, 9.735], [3.547, 6.214, 9.111], [1.507, 2.741, 7.776], [5.1, 5.993, 9.552], [8.833, 8.628, 11.93], [3.786, 0.939, 10.398], [2.942, 7.43, 10.017], [1.499, 5.294, 17.683], [3.251, 0.873, 20.084], [10.136, 0.721, 22.266], [8.388, 10.105, 21.979], [8.39, 6.897, 14.41], [6.636, 9.783, 23.79], [8.387, 7.381, 21.787], [8.384, 2.131, 21.779], [8.073, 6.977, 16.497], [7.224, 0.379, 16.988], [1.757, 7.725, 16.908], [4.885, 8.635, 23.368], [9.748, 1.035, 17.697], [7.444, 5.032, 16.269], [1.384, 8.637, 23.371], [1.384, 4.858, 21.981], [0.705, 7.751, 14.586], [4.885, 10.106, 21.976], [8.385, 3.382, 23.365], [9.963, 0.9, 20.192], [8.386, 4.856, 21.979], [10.076, 6.347, 20.2], [8.412, 7.368, 19.67], [3.136, 2.09, 23.735], [3.14, 7.341, 23.744], [4.423, 8.728, 18.499], [6.635, 5.97, 22.27], [4.507, 3.687, 19.385], [6.419, 2.422, 16.746], [8.86, 8.895, 16.029], [4.883, 4.858, 21.98], [6.632, 7.342, 23.738], [6.634, 2.09, 23.733], [3.665, 9.874, 15.518], [6.59, 7.659, 17.58], [4.881, 7.382, 21.784], [8.307, 9.248, 19.227], [4.883, 2.132, 21.779], [10.132, 2.089, 23.738], [1.385, 10.107, 21.978], [3.135, 0.721, 22.264], [1.382, 7.384, 21.789], [2.591, 5.736, 12.049], [1.2, 5.997, 15.828], [8.387, 8.634, 23.37], [5.014, 6.932, 19.081], [3.134, 9.783, 23.791], [1.382, 2.134, 21.781], [4.884, 3.382, 23.365], [10.137, 9.781, 23.794], [10.132, 7.339, 23.747], [4.97, 1.821, 19.698], [10.135, 5.972, 22.273], [3.316, 1.566, 16.336], [1.383, 3.384, 23.367], [6.637, 0.719, 22.263], [3.134, 5.972, 22.272], [9.428, 8.595, 14.154], [10.185, 4.864, 15.048], [9.382, 6.84, 17.865], [6.496, 0.61, 20.184], [8.258, 0.727, 19.186], [9.007, 0.543, 15.975], [3.323, 4.38, 18.028], [6.634, 4.53, 23.793], [1.053, 9.179, 19.2], [0.902, 7.628, 11.649], [7.007, 2.465, 18.564], [6.698, 6.373, 20.012], [10.134, 4.53, 23.795], [1.783, 9.267, 15.728], [3.133, 4.53, 23.795], [7.214, 0.291, 11.484], [1.278, 0.84, 19.109], [1.516, 1.314, 12.751], [4.595, 5.927, 17.326], [8.156, 2.389, 15.539], [5.43, 9.469, 16.861], [4.5, 3.393, 16.532], [2.879, 5.388, 15.139], [8.258, 10.379, 14.063], [7.037, 2.76, 13.009], [4.887, 2.697, 13.526], [4.678, 5.644, 15.465], [4.824, 1.036, 17.662], [7.913, 1.188, 12.895], [8.224, 4.443, 14.448], [5.353, 1.448, 15.094], [3.282, 6.096, 19.695], [5.678, 4.516, 14.368], [2.695, 1.995, 14.399], [5.649, 6.399, 12.155], [4.611, 4.215, 11.43], [3.578, 8.065, 12.536], [1.292, 7.174, 19.18]]}, "run_times": ["melt and quench of 2 cells with the learned potential PET-MAD, 64 runs (167 atoms): 2,063 to 5,001 s each on 4 vCPUs (AMD EPYC, Intel Xeon).", "r²SCAN relaxation, 128 runs (167 atoms): 434 to 13,799 s each on 16 vCPUs (AMD EPYC, Intel Xeon).", "HSE06 single point, 4 runs (167 atoms): 563 to 1,136 s each on 16 vCPUs (AMD EPYC, Intel Xeon)."]}